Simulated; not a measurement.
{"formula": "Li3TaO4", "space_group": "C2/c", "property": "point defect", "of": {"defect": "Cl on O's site", "site": ["O", "8f", 0.0606, 0.1372, 0.6179]}, "method": {"name": "r²SCAN supercell at one k-point, searched from several starting structures in PBEsol, relaxed in VASP, given its energies by single points in our DFT code, corrected for its size, and set against HSE06's band edges", "program": "VASP 6.6.1 for the supercells' structures, with our DFT code for their energies, our DFT code for the band edges and the permittivity, and pydefect 0.10.1 for the correction", "known_error": "Twenty donors' levels were 0.15 eV from measured ones on average, but the seven deeper than 0.1 eV were 0.4 off and the worst 1.4; formation energies were 0.5 eV off for Schottky and Frenkel pairs, nearly all in halides, and a like calculation of neutral oxygen vacancies was 0.8 eV off. All those tests but the oxygen vacancies' had VASP's energies for the supercells, and not our DFT code's. The cells weren't relaxed again in our DFT code, which would usually change the energies only slightly. A capture's relaxation and emission peak are more sensitive to that."}, "notes": ["The remaining notes are on the crystal's structure and ground state.", "In a wide-gap oxide of Ti, V, Nb, Ta, Mo or W, the gap in r²SCAN is typically 0 to 15% below the measured edge of absorption, by our tests."], "caution": "Some of these results are doubtful; see the notes after them.", "structure": {"cell": {"a": 8.478, "b": 8.494, "c": 9.28, "beta": 117.06}, "sites": [["Li", "8f", 0.0413, 0.1023, 0.1251], ["Li", "8f", 0.1809, 0.3767, 0.3637], ["Li", "8f", 0.1869, 0.1186, 0.8862], ["Ta", "8f", 0.0796, 0.3583, 0.6248], ["O", "8f", 0.0578, 0.3904, 0.1126], ["O", "8f", 0.0606, 0.1372, 0.6179], ["O", "8f", 0.1657, 0.3762, 0.8625], ["O", "8f", 0.1956, 0.1249, 0.3678]], "relaxed_in": "r²SCAN", "starting_structure": "a measured one from the Crystallography Open Database"}, "values": {"host_band_gap_eV": 6.21, "stable_charges": [1, 0, -1], "further_charges_may_be_stable": true, "transition_levels": [{"charges": "+1/0", "above_valence_band_eV": 4.52, "below_conduction_band_eV": 1.69, "kind": "electron localised at the defect"}, {"charges": "0/-1", "above_valence_band_eV": null, "below_conduction_band_eV": null}], "formation_energy_with_fermi_level_at_valence_band_top_eV": {"+1": -2.41, "0": 2.12, "-1": 7.53}, "formation_energy_with_fermi_level_in_mid_gap_eV": 0.7, "growth_for_these_energies": {"favours_the_defect": "most", "chemical_potentials_from_elements_at_0_K_eV": {"Cl": -2.86, "O": -4.39}, "in_equilibrium_with": ["solid LiCl from the Materials Project", "solid LiTaO₂ (structure by analogy)"]}, "unpaired_electrons": {"+1": 0, "0": 1, "-1": 0}, "capture_of_a_carrier": {"charge_before": 0, "captures": "hole", "zero_phonon_line_eV": 4.52, "relaxation_energy_eV": 1.36, "mean_phonon_energy_meV": 67, "huang_rhys_factor": 20.2, "classical_barrier_to_nonradiative_capture_eV": 1.84, "emission_peak_if_radiative_eV": 3.16, "emission_width_at_300_K_eV": 0.77}}, "ground_state": {"method": "r²SCAN", "program": "our DFT code", "energy_above_hull_meV_per_atom": 0, "magnetic_order": "none"}, "notes_on_the_results": {"notes": ["Charges from +1 to −3 were calculated, in a supercell of 128 atoms whose images lie 9.3 Å apart. There, at one mean-value k-point, away from Γ, VASP relaxed 19 defect structures with PBEsol, and then, with r²SCAN, the best at each charge that the defect held. A relaxation stops, often at its first step in the second functional, once it is predicted to gain under 4 meV more in the first or 8 meV in the second, and that gain is counted. One that runs out of steps may have up to 50 meV left. The size correction (after Kumagai and Oba) uses a static permittivity of 14 to 21 by axis. Of three sites it is on the one that is lowest at a charge of +1, by 0.01 and 0.41 eV in PBEsol. Its other charges were started only there, and on another site its levels may differ. Of the four sites that O has, only three were calculated.", "Aligned by the mean electrostatic potential, HSE06's valence-band top lies 0.76 eV below r²SCAN's, and its conduction-band bottom 0.32 eV above r²SCAN's, whose gap is 5.13 eV with the supercell's settings. These values leave out spin–orbit coupling, which narrows the ground state's gap by 0.05 eV. Unless it is said below, a deep level stays put while those edges move, so its depth changes by that edge's shift.", "The formation energies and levels are from single points in our DFT code with r²SCAN, at the same k-point, on the structures that VASP relaxed: the perfect cell's and the defect's at charges of +1, 0, −1, −2 and −3, and also as the trapped electron distorts it. The elements' energies are our DFT code's too, as the chemical potentials are. The structures, the spins, the orbitals that decide which states count and the relaxation that follows a capture are VASP's. So are r²SCAN's own gap and band edges above, and the energy by which the perfect crystal traps a carrier, which therefore compares only roughly with the energies here.", "At the level (+1/0) the electron is localised on a single Ta (one with 1 Cl and 5 O neighbours). Its energy is taken from the orbital that it fills, in the distorted cell with that orbital empty, since r²SCAN would spread it out, and moves with the conduction-band bottom from r²SCAN to HSE06. The level (0/−1) isn't settled, since if the localised electron comes out too deep, it comes out too near the conduction band. The crossing (+1/−1) doesn't depend on that, and lies 4.97 eV above the valence-band top.", "At a charge of +1, it has 5 Li at 2.24 to 2.38 Å and 1 Ta at 2.47 Å, where O had 1 Ta at 1.88 Å and 5 Li at 2.04 to 2.22 Å. At a charge of −1, it has 5 Li at 2.26 to 2.36 Å and 1 Ta at 2.50 Å, where O had 1 Ta at 1.88 Å and 5 Li at 2.04 to 2.22 Å. At a charge of −3, it has 5 Li at 2.26 to 2.37 Å and 1 Ta at 2.51 Å, where O had 1 Ta at 1.88 Å and 5 Li at 2.04 to 2.22 Å. At a charge of 0 the defect has the localised electron. 52% of its orbital is on one Ta, with 20% on another Ta and 14% in all on two O nearby. The first Ta's 5 bonds to O, of 1.87 to 2.11 Å, change by between −0.01 and +0.10 Å, and its bond to Cl, of 2.47 Å, hardly changes.", "At a charge of 0 the defect can capture a hole from the valence-band top, which frees 4.52 eV. The atoms then move, by 2.6 amu^½ Å in mass-weighted distance, and give 1.36 eV to phonons, so the emission peaks at 3.16 eV. Of that relaxation, 0.38 eV is the correction for the cell's size, mostly for the ions' polarisation beyond it. The motion and its forces are only those within the cell. By the forces that set off that motion, the phonons' mean energy is 67 meV, and so the Huang–Rhys factor is 20. That makes the band 0.71 eV wide at half its height in the cold, and 0.77 eV at 300 K. The two states' parabolas cross 1.8 eV up, which is the classical barrier to capture without light. Any error in HSE06's gap passes into these energies. Stiff modes rule the phonons' mean energy, so the Huang–Rhys factor is a lower bound. The hole is taken from its band's edge, though by this method it first traps itself in this crystal, by 0.82 eV, which would lower the zero-phonon line by as much. In our tests in GaN, this method's emission peaks were 0.15 to 0.9 eV too low.", "At a charge of −3, but for the move of the conduction-band bottom to HSE06's, electrons are bound hardly more deeply than in the perfect crystal, if at all, and may lie on the host. So that charge isn't counted. By this method an electron also traps itself in the perfect crystal, by 1.01 eV, so no more than the rest of its depth binds it to the defect. Whether a charge more negative than −1 is stable isn't known, since that turns on an energy that this method can't give.", "Cl₂ and O₂ are taken as no richer than at 1000 K and 1 bar, and all else is at 0 K. With the Fermi level less than 2.41 eV above the valence-band top its energy is below zero, so it would form until it had pushed the Fermi level back.", "The charge 0 may not be stable, since its electron moves with a band edge that may lie far beyond HSE06's. Only the nearest neighbours are listed, so longer bonds may be left out. In such a compound of Ta, HSE06's gap may be too wide as well as too narrow, and the levels' depths err with it. The edges' error also passes into the formation energies of charged states, and of those with a shallow or localised carrier.", "At one or more charges, the potentials at the distant atoms, on which the correction for the supercell's size is aligned, disagree among themselves. So that correction is unusually uncertain there, and the values that it's likeliest to spoil aren't given."]}, "run_times": {"this_property": ["Our DFT code, r²SCAN single point, 8 runs: from 11 s (32 atoms, 32 k-points) to 2.5 min (128 atoms, 1 k-point, spin-polarised, charged cell) on 4 vCPUs, summing to 9.8 min.", "Our DFT code, HSE06 single point with band energies (32 atoms, 18 k-points, bands at 3 k-points): 64 s on 16 vCPUs (AMD EPYC).", "Our DFT code, r²SCAN single point with band energies (32 atoms, 72 k-points, bands at 4 k-points): 7 s on 16 vCPUs (AMD EPYC).", "Our DFT code, r²SCAN single point with band energies (32 atoms, 72 k-points, bands at 14 k-points): 44 s on 4 vCPUs (Intel Xeon).", "Our DFT code, r²SCAN DFPT Γ-point phonons, permittivity and Born charges with their ground state (32 atoms, 32 k-points, further k-points of its own for the field's response): 52 s on 16 vCPUs (AMD EPYC).", "pydefect, finite-size charge corrections, 25 runs: 2 to 6 s each on 4 vCPUs, summing to 91 s.", "Its runs, timed or not, include those on the perfect crystal, and any on an element, but not those behind its hull of competing phases."]}}